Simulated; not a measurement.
{"formula": "PtAuZn4", "space_group": "C2/m", "property": "electric field gradients and quadrupole couplings", "method": {"name": "r²SCAN", "program": "dft", "known_error": "These runs use's own PAW data, which differ from the ground state's."}, "notes": ["The gradients are for atoms at rest. Vzz is the tensor's principal value of largest size. A coupling is the size of eQVzz/h, for the isotope's tabulated quadrupole moment Q (Stone, IAEA, INDC(NDS)-0833, 2021).", "Spin–orbit coupling is left out, which can move the gradients at and beside Pt and Au. In our tests it moved some heavy elements' by next to nothing, and Bi's in Bi₂Se₃ by over half.", "We haven't compared a gradient at Pt with measurement, so the known error doesn't cover it."], "caution": "Some of these results are doubtful; see the notes after them.", "structure": {"cell": {"a": 5.657, "b": 6.372, "c": 5.85, "beta": 98.16}, "sites": [["Pt", "2a", 0, 0, 0], ["Au", "2d", 0, 0.5, 0.5], ["Zn", "8j", 0.2486, 0.2793, 0.2392]], "relaxed_in": "r²SCAN", "starting_structure": "a calculated one from the Alexandria database"}, "values": {"sites": {"Pt": {"Vzz_1e21_V_per_m2": 12.9, "asymmetry": 0.04}, "Au": {"Vzz_1e21_V_per_m2": 15.1, "asymmetry": 0.1, "Vzz_axis": "at 43° to its shortest bond (to Zn)", "isotope": "197Au", "quadrupole_coupling_size_MHz": 200, "highest_NQR_line_MHz": 100.0}, "Zn": {"Vzz_1e21_V_per_m2": 2.88, "asymmetry": 0.96, "isotope": "67Zn", "quadrupole_coupling_size_MHz": 8.5, "highest_NQR_line_MHz": 2.26}}}, "ground_state": {"method": "r²SCAN", "program": "dft", "energy_above_hull_meV_per_atom": 83, "magnetic_order": "none"}, "notes_on_the_results": {"notes": ["By Löwdin's projections in the DFT code, Au's d orbitals hold 9.80 electrons, and dxy + dx²−y² − (dxz + dyz)/2 − dz² is −0.02, with z along the axis of Vzz. These counts move charge from anions to cations, so they compare only between sites with like neighbours, and to about 0.03 electron. A positive imbalance makes Vzz more positive, but uneven p orbitals, which aren't counted, often outweigh it.", "The gradient at Pt is what is left of large parts that cancel.", "The gradient at Au is less sure than the known error says. Those of linear gold(I) were 11 to 38% too small, and those of square-planar gold(III) up to 1.9 mm/s off, most of all where the measured one is near zero.", "At Pt and Zn, a coarser mesh of k-points may change the gradient by up to a quarter, or by 0.04 × 10²¹ V/m² where it is small.", "Where the asymmetry is near 1, Vzz's sign and axis say little."]}, "run_times": {"this_property": ["r²SCAN single point with electric field gradients (6 atoms, 3,971 k-points): 27 s on 16 vCPUs (Intel Xeon).", "r²SCAN single point with electric field gradients on a coarser k-mesh as a check (6 atoms, 1,800 k-points): 78 s on 4 vCPUs (Intel Xeon).", "r²SCAN single point (6 atoms, 896 k-points): 96 s on 4 vCPUs (Intel Xeon).", "Together these used 19 vCPU-minutes."]}}